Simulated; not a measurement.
{"formula": "AgBiSeS", "space_group": "P6_3mc", "property": "refractive index and optical absorption", "method": {"name": "r²SCAN with spin–orbit coupling, by independent particles, with the shift that would give HSE06's gap without the coupling, and without excitons, local fields or phonons", "program": "dft", "known_error": "In our tests it missed 15 measured gaps of compounds of Tl, Pb or Bi by 0.4 eV on average, mostly too low, and eight refractive indices were 4% too high."}, "notes": ["Each transition is smeared by 0.1 eV, which limits how well an onset is placed.", "The remaining notes are on the crystal's structure and ground state.", "r²SCAN+rVV10 puts Cu's and Ag's filled d levels too high, so such a compound's gap is typically 0.6 to 1.1 eV too narrow, and can close.", "With spin–orbit coupling a gap in r²SCAN+rVV10 is usually too narrow, so it needn't be nearer the real one than the gap without."], "values": {"refractive_index_at_long_wavelengths": 3.82, "electronic_permittivity": 14.6, "refractive_index_at_589_nm": 4.05, "birefringence_at_long_wavelengths": 0.5, "birefringence_at_589_nm": 0.004, "abbe_number": null, "onset_of_direct_absorption_at_1_per_μm_eV": 1.11, "onset_above_band_gap_eV": 0.2, "onset_of_direct_absorption_at_10_per_μm_eV": 1.43, "direct_absorption_at_589_nm_per_μm": 34, "efficiency_of_an_ideal_solar_cell_0.5_μm_thick_by_direct_absorption_percent": 24.5}, "structure": {"cell": {"a": 4.143, "c": 13.876}, "sites": [["Ag", "2a", 0, 0, 0], ["Bi", "2b", "1/3", "2/3", 0.2227], ["Se", "2b", "1/3", "2/3", 0.5909], ["S", "2a", 0, 0, 0.3233]], "relaxed_in": "r²SCAN+rVV10", "starting_structure": "a calculated one from the Alexandria database"}, "ground_state": {"method": "r²SCAN+rVV10", "program": "dft", "energy_above_hull_meV_per_atom": 24, "magnetic_order": "none"}, "notes_on_the_results": {"notes": ["Every transition is moved up by 0.35 eV, which without the coupling would make the least direct gap 1.59 eV, as in HSE06. The coupling narrows r²SCAN's least direct gap by 0.50 eV, to 0.75 eV, which the shift makes 1.10 eV. It narrows r²SCAN's band gap by 0.46 eV, and the same change turns the 1.37 eV in HSE06 into 0.91 eV.", "Some polarisation reaches 1 per μm at 1.10 eV, and at 1.34 eV all of them do, a spread of 0.24 eV. By axis, it is first reached at 1.10 eV across c and 1.34 eV along c.", "Up to 8 eV, the mean ε₂, smoothed, has peaks of 16 at 2.8 eV and 12 at 4.5 eV.", "Light of 589 nm lies above the direct gap, so the index there is the real part of a complex one, which we haven't tested and which can change fast with the wavelength. The mean index doesn't rise from 656 nm to 486, where it is 4.26 and 3.85, so it has no Abbe number.", "Sunlight (AM1.5G) offers 52.1 mA/cm² above the band gap of 0.91 eV, of which a film 500 nm thick on a mirror, with no reflection at its front, absorbs 43.3 by direct transitions. With only the radiative loss of a perfect absorber with that gap, a film's efficiency would be 24.5%.", "Without the coupling, by the same functional and shift, absorption would reach 1 per μm at 1.59 eV, which is 0.22 eV above its band gap of 1.37 eV; the spread between polarisations would be 0.18 eV; at 589 nm the absorption would be 21 per μm and the index 4.62; a film's efficiency would be 24.6%."]}, "run_times": {"this_property": ["r²SCAN single point, 2 runs (8 atoms): 13 s (72 k-points) and 13 s (243 k-points) on 4 vCPUs (AMD EPYC).", "r²SCAN single point with band energies, 4 runs (8 atoms, 72 k-points): from 10 s (bands at 8 k-points) to 19 s (bands at 47 k-points) on 4 vCPUs (AMD EPYC), summing to 54 s.", "HSE06 single point with band energies (8 atoms, 98 k-points, bands at 4 k-points): 41 s on 16 vCPUs (AMD EPYC).", "r²SCAN+SOC single point with band energies (8 atoms, 72 k-points, with a search for the band edges over many further k-points): 11 s on 16 vCPUs (AMD EPYC).", "r²SCAN+SOC single point with independent-particle optics (8 atoms, 243 k-points, 15,552-point k-mesh for the optics, 76 empty bands): 23 min on 32 vCPUs (AMD EPYC).", "r²SCAN single point with independent-particle optics (8 atoms, 243 k-points, 15,552-point k-mesh for the optics, 38 empty bands): 4.9 min on 16 vCPUs (AMD EPYC).", "r²SCAN single point with independent-particle optics (8 atoms, 98 k-points, 38 empty bands): 3.4 min on 4 vCPUs (AMD EPYC).", "Together these used 14 vCPU-hours."]}}